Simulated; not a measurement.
{"formula": "SrY2O4", "space_group": "Cmcm", "property": "self-trapping of a carrier as a small polaron", "of": {"carrier": "electron"}, "method": {"name": "r²SCAN supercell at one k-point, searched from several distortions in PBEsol, with the carrier's self-interaction avoided by taking its energy from an orbital of the distorted, neutral cell and its forces from a run with a twentieth of it", "program": "VASP 6.6.1, with our DFT code for the permittivities", "known_error": "In 34 cases in oxides and halides, of which only three were free holes, it agreed with measurement on whether a carrier traps itself."}, "notes": ["A starting distortion around a single atom was calculated for Y, and for no other element.", "Only a few of the crystal's bonds and sites were distorted, so a trap elsewhere isn't ruled out.", "The remaining notes are on the crystal's structure and ground state.", "The gap in r²SCAN is typically 20 to 30% too narrow, by our tests."], "values": {"trapping_energy_eV": 0.0}, "structure": {"cell": {"a": 3.363, "b": 11.15, "c": 11.096}, "sites": [["Sr", "4c", 0, 0.1128, 0.25], ["Y", "8f", 0, 0.3669, 0.0727], ["O", "4a", 0, 0, 0], ["O", "4c", 0, 0.4545, 0.25], ["O", "8f", 0, 0.2645, 0.6087]], "relaxed_in": "r²SCAN", "starting_structure": "a calculated one from the Alexandria database"}, "ground_state": {"method": "r²SCAN", "program": "our DFT code", "energy_above_hull_meV_per_atom": 32, "magnetic_order": "none"}, "notes_on_the_results": {"notes": ["The supercell has 70 atoms, and its images lie 10.1 Å apart. In that cell, at one mean-value k-point, away from Γ, VASP relaxed two starting distortions with PBEsol, in which none bound the electron, and then the likeliest of them with r²SCAN. In r²SCAN, at that k-point, the undistorted cell's lowest empty orbital is 81% on Y, 10% on Sr and 9% on O, counting only what lies within spheres about the atoms, which would miss much of it if it is s-like.", "No self-trapped electron was found. From the likeliest starting structure it spread too far to count as localised in both functionals, even when the forces that it exerts on the atoms were artificially increased. So the trapping energy is given as 0. A large polaron, wider than the cell, isn't ruled out.", "The remaining notes are on the crystal's structure and ground state.", "The crystal lies 32 meV per atom above another structure of this formula, a measured one (COD 2002282) in space group Pnma."]}, "run_times": {"this_property": ["Our DFT code, r²SCAN single point (14 atoms, 48 k-points): 9 s on 4 vCPUs (AMD EPYC).", "Our DFT code, r²SCAN DFPT Γ-point phonons, permittivity and Born charges with their ground state (14 atoms, 48 k-points, further k-points of its own for the field's response): 28 s on 16 vCPUs (AMD EPYC).", "pydefect, finite-size charge corrections, 2 runs: 3 to 4 s each on 4 vCPUs (AMD EPYC)."]}}